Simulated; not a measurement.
{"formula": "CrRuIr6", "space_group": "P4/mmm", "property": "Mössbauer parameters", "of": {"nucleus": "99Ru"}, "method": {"name": "r²SCAN", "program": "dft", "known_error": "In our tests its isomer shifts missed 11 measured ones by 0.06 mm/s on average, of a range of 1.9."}, "notes": ["The parameters are for atoms at rest. Velocities are for the γ ray of 89.4 keV. The coupling is eQVzz, for the excited level's tabulated quadrupole moment Q of +231 mb (Stone, IAEA, INDC(NDS)-0833, 2021).", "The hyperfine field rests on the calculated magnetic order, leaves out its orbital and dipolar parts, which can be as large, and isn't given as a value. In our tests on two oxides, with parallel spins, it was 0.9 and 2.9 times the measured one.", "The isomer shift is against Ru metal, from the density at the nucleus by a straight line that is fitted to the measured shifts of 11 sites. Four of those are complex ions, which we calculated in salts of our own choice. We haven't compared this nucleus's calculated couplings with measured ones.", "Spin–orbit coupling is left out, which can move the gradients at and beside Ir. In our tests it moved some heavy elements' by next to nothing, and Bi's in Bi₂Se₃ by over half.", "The gradients are those of the magnetic state, whose order, uneven filling of the orbitals or slight distortion can give a site a gradient or an asymmetry that the structure's symmetry forbids.", "The remaining notes are on the crystal's structure and ground state.", "r²SCAN puts the magnetic metals Cr, Fe and Co too low in energy beside many of their compounds, so one that has been made can seem unstable, most of all where that element is among its competing phases.", "r²SCAN can give a metal moments that are too large, or that the real one lacks, and can choose the wrong order."], "structure": {"cell": {"a": 5.398, "c": 3.827}, "sites": [["Cr", "1a", 0, 0, 0], ["Ru", "1c", 0.5, 0.5, 0], ["Ir", "2f", 0, 0.5, 0], ["Ir", "4k", 0.2499, 0.2499, 0.5]], "relaxed_in": "r²SCAN", "starting_structure": "a calculated one from the Alexandria database"}, "values": {"sites": {"Ru": {"isomer_shift_mm_per_s": -0.17, "quadrupole_coupling_mm_per_s": 0.13, "Vzz_1e21_V_per_m2": 1.7, "asymmetry": 0, "Vzz_axis": "along c", "contact_hyperfine_field_T": null}}}, "ground_state": {"method": "r²SCAN", "program": "dft", "energy_above_hull_meV_per_atom": 19, "magnetic_order": "antiferromagnetic"}, "notes_on_the_results": {"notes": ["At Ru the calculation gives a contact hyperfine field of size 1.9 T.", "By Löwdin's projections, Ru's d orbitals hold 7.21 electrons, and dxy + dx²−y² − (dxz + dyz)/2 − dz² is +0.03, with z along the axis of Vzz. These counts move charge from anions to cations, so they compare only between sites with like neighbours, and to about 0.03 electron. A positive imbalance makes Vzz more positive, but uneven p orbitals, which aren't counted, often outweigh it."]}, "run_times": {"this_property": ["r²SCAN single point with electric field gradients, 2 runs (16 atoms, spin-polarised): 26 s (392 k-points) and 48 s (864 k-points) on 16 vCPUs (AMD EPYC).", "r²SCAN single point (16 atoms, 392 k-points, spin-polarised): 39 s on 16 vCPUs (AMD EPYC).", "Together these used 30 vCPU-minutes."]}}